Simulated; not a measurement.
{"formula": "SrAgAu2Ge", "space_group": "Imm2", "property": "Bader charges", "method": {"name": "r²SCAN, with Bader's analysis of the density", "program": "our DFT code", "known_error": "In our tests on over 100 crystals, our DFT code's and VASP's mean charges of an element differed by 0.01 e in the median, and by about 0.3 e at most, in perchlorates, where our DFT code's match a calculation with all the electrons."}, "notes": ["Sites are numbered by element in the order of the structure's list, and are given only where an element's atoms differ by 0.05 e or more.", "A Bader charge is not an oxidation state: in a salt it's usually smaller, and in an alloy it also counts how the atoms share the space.", "Our own script averages the atoms' charges, and gives any maximum of the density on a bond between two like atoms of a non-metal or metalloid to those atoms.", "Electrons between the atoms, as in an electride, count as an atom's unless the density has a maximum there.", "The values leave out spin–orbit coupling."], "values": {"mean_charges_e": {"Sr": 1.49, "Ag": -0.15, "Au": -0.7, "Ge": 0.07}, "charges_of_unlike_sites_e": {"Au1": -0.74, "Au2": -0.67}, "mean_basin_volumes_Å3": {"Sr": 19.2, "Ag": 21.0, "Au": 26.0, "Ge": 18.9}}, "structure": {"cell": {"a": 4.531, "b": 4.604, "c": 10.653}, "sites": [["Sr", "2a", 0, 0, 0], ["Ag", "2b", 0, 0.5, 0.2546], ["Au", "2a", 0, 0, 0.5996], ["Au", "2b", 0, 0.5, 0.7573], ["Ge", "2a", 0, 0, 0.3654]], "relaxed_in": "r²SCAN", "starting_structure": "a calculated one from the Alexandria database"}, "ground_state": {"method": "r²SCAN", "program": "our DFT code", "energy_above_hull_meV_per_atom": 46, "magnetic_order": "none"}, "run_times": {"this_property": ["Our DFT code, r²SCAN single point with Bader charges (5 atoms, 864 k-points): 35 s on 4 vCPUs (AMD EPYC)."]}}